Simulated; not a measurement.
{"formula": "NiPS3", "space_group": "C2/m", "property": "relaxed structure and ground state", "method": {"name": "MS2", "program": "VASP 6.6.1", "in_general": "The crystal is relaxed with density functional theory in VASP, a plane-wave PAW code, using MS2, a meta-GGA functional, with spin. DFT starts from a learned potential's guess (PET-MAD or PET-OMat) where that lies near the starting structure, and from the starting structure too where the guess goes far. A few collinear magnetic orders are tried wherever a moment survives, and the relaxation keeps the starting symmetry unless such an order lowers it. All this is at 0 K, for perfectly ordered crystals, without zero-point energy, spin–orbit coupling, a Hubbard U or long-range dispersion forces. VASP gives the energies, forces and stresses, and our own optimiser moves the atoms and the cell, with the stress corrected for the finite cutoff. In our tests, runs on one structure settled in states up to 0.17 eV per atom apart, and volumes were up to 8% too small."}, "structure": {"cell": {"a": 5.82, "b": 10.081, "c": 7.023, "beta": 106.11}, "sites": [["Ni", "4g", 0, 0.1673, 0], ["P", "4i", 0.4464, 0, 0.8414], ["S", "4i", 0.2361, 0, 0.227], ["S", "8j", 0.2463, 0.33, 0.2272]], "relaxed_in": "MS2", "starting_structure": "a calculated one from the Materials Project", "before_relaxation": {"space_group": "C2/m", "cell": {"a": 5.82, "b": 10.084, "c": 6.896, "beta": 106.22}, "sites": [["Ni", "4g", 0, 0.1669, 0], ["P", "4i", 0.4448, 0, 0.8351], ["S", "4i", 0.2305, 0, 0.2293], ["S", "8j", 0.2492, 0.3271, 0.2292]]}}, "values": {"volume_Å3_per_atom": 19.79, "density_g_per_cm3": 3.12, "formation_energy_eV_per_atom": -0.408, "band_gap_eV": 1.89, "least_direct_gap_eV": 2.0, "magnetic_order": "antiferromagnetic", "net_spin_moment_μB_per_formula_unit": 0.0, "largest_atomic_spin_moment_μB": 1.44}, "notes_on_the_results": {"notes": ["Relaxed NiPS₃: space group C2/m, 10 atoms in the primitive cell, 19.79 Å³ per atom, 3.12 g/cm³", "Neighbours: Ni has 6 S (2 at 2.45 and 4 at 2.46 Å) [NiS₆ octahedron, angles 85 to 96°]. P has 3 S at 2.03 Å and 1 P at 2.14 Å. S1 has 1 P at 2.03 Å and 2 Ni at 2.46 Å. S2 has 1 P at 2.03 Å and 2 Ni at 2.45 and 2.46 Å. The shortest Ni–Ni distance is 3.35 Å.", "The strongest bonds, judged by their lengths, form layers, and the shortest contact between those is S–S at 4.14 Å.", "Formation energy: −0.408 eV per atom, from ferromagnetic fcc Ni (space group Fm-3m), black P (space group Cmce; measured enthalpies usually start from red P or else from white P, which lies higher) and orthorhombic S₈ (space group Fddd).", "Magnetism: antiferromagnetic, with no net moment. Spins are opposed in half of the Ni–Ni pairs at 3.35 Å and in none at 3.37 Å. The spins form (1 1 −1) layers 1.5 to 3.0 Å apart, two up and two down. The moments within atomic spheres, whose radii are about 0.4 of each atom's shortest bond and so grow with it, are Ni ±1.44; S1 ±0.06; S2 ±0.07 and 0.00 μB.", "This is the lowest state found from 13 collinear starts. On the structure relaxed from parallel spins, rougher runs with fewer k-points give the states these energies in meV per Ni, by the share of Ni–Ni pairs that are opposed: this order (1/3 at 3.36 Å and 3/4 at 6.96 Å), −47; 1/3 at 3.36 Å and 1/4 at 6.96 Å, −47; 1/3 at 3.36 Å and none at 6.96 Å, −43; 1/3 at 3.36 Å and all at 6.96 Å, −43; all at 3.36 Å and half at 6.96 Å, −42; parallel, 0. With each relaxed and with the full k-points, this state lies 43 meV per Ni below parallel spins. The list leaves out further states, from −2.2 up.", "Band gap (MS2): 1.89 eV, indirect. The least direct gap is 2.00 eV. That is in the zone of the magnetic cell, which is twice as large as the crystal's primitive cell and folds its bands."]}, "run_times": {"this_calculation": ["VASP, MS2 single point, 13 runs (light settings): from 2.0 min (10 atoms, 3×3×3 k-mesh) to 12 min (20 atoms, 12 k-points, spin-polarised) on 4 vCPUs (AMD EPYC), summing to 94 min.", "VASP, MS2 single point, 6 runs (20 atoms, spin-polarised, light settings): from 3.5 min (12 k-points) to 5.8 min (18 k-points) on 16 vCPUs, summing to 29 min.", "The learned potential PET-OMat, finite-difference Hessian to precondition DFT's relaxation, 5 runs: from 9 s (10 atoms) to 13 s (20 atoms) on 4 vCPUs (Intel Xeon), summing to 54 s.", "VASP, MS2 relaxation, 4 runs (spin-polarised): from 16 min (10 atoms, 100 k-points, 3 steps) to 33 min (10 atoms, 100 k-points, 7 steps) on 16 vCPUs, summing to 1.8 h.", "VASP, MS2 relaxation (20 atoms, 60 k-points, spin-polarised, 3 steps): 32 min on 32 vCPUs (AMD EPYC).", "VASP, MS2 single point with band energies (20 atoms, 60 k-points, bands at 229 k-points, spin-polarised): 68 min on 32 vCPUs (AMD EPYC).", "Together these used 97 vCPU-hours."]}}